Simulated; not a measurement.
{"formula": "Ba2VO4", "space_group": "I4/mmm", "property": "refractive index and optical absorption", "method": {"name": "r²SCAN+U by independent particles, moved to HSE06's gap, without excitons, local fields, phonons or spin–orbit coupling", "program": "dft", "known_error": "We have no test on magnets, and in our tests on 54 other crystals with direct gaps over 1.2 eV, it missed the refractive index measured below the gap by 3% on average."}, "notes": ["The onsets share the error of HSE06's gap. In our tests on seven magnetic oxides of Ti or V, HSE06's gap was 0.9 to 2.2 eV wider than the measured one.", "The remaining notes are on the crystal's structure and ground state.", "r²SCAN+U can choose the wrong magnetic order, or give one to a crystal that really has none.", "A U can give moments to a compound with one d electron that really has none, as it does the metal SrVO₃, and VO₂, whose ions really pair."], "caution": "Some of these results are doubtful; see the notes after them.", "structure": {"cell": {"a": 4.037, "c": 13.047}, "sites": [["Ba", "4e", 0, 0, 0.3596], ["V", "2a", 0, 0, 0], ["O", "4c", 0, 0.5, 0], ["O", "4e", 0, 0, 0.1441]], "relaxed_in": "r²SCAN+U (U = 1 eV on V)", "starting_structure": "a calculated one from the Alexandria database"}, "values": {"refractive_index_at_long_wavelengths": 2.11, "electronic_permittivity": 4.44, "refractive_index_at_589_nm": 2.17, "refractive_index_at_589_nm_by_polarisation": {"across c": 2.12, "along c": 2.27}, "birefringence_at_long_wavelengths": 0.138, "birefringence_at_589_nm": 0.153, "abbe_number": 23, "onset_of_direct_absorption_at_1_per_μm_eV": 4.15, "onset_above_band_gap_eV": 1.46, "onset_of_direct_absorption_at_10_per_μm_eV": 4.44, "direct_absorption_at_589_nm_per_μm": 0, "efficiency_of_an_ideal_solar_cell_0.5_μm_thick_by_direct_absorption_percent": 0.9}, "ground_state": {"method": "r²SCAN+U", "program": "dft", "energy_above_hull_meV_per_atom": 21, "magnetic_order": "antiferromagnetic"}, "notes_on_the_results": {"notes": ["Every transition is moved up by 1.59 eV, which makes the least direct gap 2.85 eV, as in HSE06. The band gap in HSE06 is 2.69 eV, and without phonons nothing is absorbed between the two.", "The transition across r²SCAN+U's least direct gap is forbidden or nearly so: its Kane energy 2|p|²/m is under 0.01 eV. No transition at that point up to 3.0 eV higher has a mean Kane energy of 1 eV.", "Direct absorption that is under 1 per μm, but can still matter in a thick piece, begins at the least direct gap of 2.85 eV.", "Some polarisation reaches 1 per μm at 4.14 eV, and at 4.40 eV all of them do, a spread of 0.27 eV. By axis, it is first reached at 4.14 eV across c and 4.40 eV along c.", "Up to 10 eV, the mean ε₂, smoothed, has 5 peaks, of which the lowest in energy and the most prominent are 4.7 at 4.9 eV, 4.9 at 6.5 eV, 5.1 at 8.3 eV and 4.8 at 9.2 eV.", "Sunlight (AM1.5G) offers 4.1 mA/cm² above the band gap of 2.69 eV, of which a film 500 nm thick on a mirror, with no reflection at its front, absorbs 0.4 by direct transitions. With only the radiative loss of a perfect absorber with that gap, a film's efficiency would be 0.9%. That is as uncertain as the absorption near the edge.", "The shift exceeds the gap that it corrects, so the strength of the absorption near the edge is uncertain. Where that absorption is strong, the index is uncertain too, even at long wavelengths. In a magnet one shift for all transitions is crude, and those within an ion's own shell, which colour many such crystals, are missing.", "The remaining notes are on the crystal's structure and ground state.", "The crystal lies 21 meV per atom above another structure of this formula, one from the Materials Project in space group P2_1/c.", "The lowest calculated mixture of competing phases rests on the fitted energy of V, with which that metal's compounds are usually off by 0.1 eV for each of its atoms, and seldom by over 0.3. Alloys and other metal-rich compounds of V are left out in r²SCAN+U, and one of them might lower the mixture."]}, "run_times": {"this_property": ["HSE06 single point with band energies (14 atoms, 36 k-points, bands at 6 k-points, spin-polarised): 26 s on 16 vCPUs (AMD EPYC).", "r²SCAN+U single point with independent-particle optics, 2 runs (14 atoms, 200 k-points, spin-polarised): 13 s (1 k-point for the optics, 49 empty bands) and 9.4 min (75 empty bands) on 16 vCPUs (AMD EPYC).", "Together these used 2.7 vCPU-hours."]}}